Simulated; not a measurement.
{"formula": "Ba2FeReO6", "space_group": "I4/mmm", "property": "electric field gradients and quadrupole couplings", "method": {"name": "r²SCAN+U (U = 2.5 eV on Fe)", "program": "dft", "known_error": "In our tests on 74 crystals, none a known magnet or with a U, 83 quadrupole couplings lay typically 10% from the measured ones, but small ones can be far off, and in four salts with nearly degenerate d orbitals Fe's Mössbauer splittings were mostly 1.6 to 3 times too large."}, "notes": ["The gradients are for atoms at rest. Vzz is the tensor's principal value of largest size. A coupling is the size of eQVzz/h, for the isotope's tabulated quadrupole moment Q (Stone, IAEA, INDC(NDS)-0833, 2021). A site's number counts its element's sites in the structure's order. The gradients are calculated with harder PAW data than usual, which can change the gradients at elements other than Re by about a tenth.", "Spin–orbit coupling is left out, which can move the gradients at and beside Re. In our tests it moved some heavy elements' by next to nothing, and Bi's in Bi₂Se₃ by over half.", "The gradients are those of the magnetic state, whose order, uneven filling of the orbitals or slight distortion can give a site a gradient or an asymmetry that the structure's symmetry forbids. Where it makes a site's atoms differ, the largest is given. An NQR line leaves out the hyperfine field of that order, which would split it.", "The remaining notes are on the crystal's structure and ground state.", "A non-collinear magnetic order, of which none was calculated, may be lower.", "The magnetic orders were compared without spin–orbit coupling, which is strong on Re, and can change which is lowest.", "r²SCAN+U can choose the wrong magnetic order, or give one to a crystal that really has none.", "With a U, an order of the d orbitals can distort a crystal far more than it really does."], "caution": "Some of these results are doubtful; see the notes after them.", "values": {"sites": {"Ba": {"Vzz_1e21_V_per_m2": 1.91, "asymmetry": 0.0, "isotope": "137Ba", "quadrupole_coupling_size_MHz": 10.9, "highest_NQR_line_MHz": 5.45}, "Fe": {"Vzz_1e21_V_per_m2": 14.3, "asymmetry": 0.0}, "Re": {"Vzz_1e21_V_per_m2": -1.24, "asymmetry": 0.0, "Vzz_axis": "along c (towards a neighbouring O)", "isotope": "187Re", "quadrupole_coupling_size_MHz": 58.1, "highest_NQR_line_MHz": 17.4}, "O1": {"Vzz_1e21_V_per_m2": 4.88, "asymmetry": 0.0, "isotope": "17O", "quadrupole_coupling_size_MHz": 3.02, "highest_NQR_line_MHz": 0.907}, "O2": {"Vzz_1e21_V_per_m2": 3.35, "asymmetry": 0.33, "isotope": "17O", "quadrupole_coupling_size_MHz": 2.08, "highest_NQR_line_MHz": 0.61}}}, "structure": {"cell": {"a": 5.789, "c": 8}, "sites": [["Ba", "4d", 0, 0.5, 0.25], ["Fe", "2a", 0, 0, 0], ["Re", "2b", 0, 0, 0.5], ["O", "4e", 0, 0, 0.2563], ["O", "8h", 0.2664, 0.2664, 0]], "relaxed_in": "r²SCAN+U (U = 2.5 eV on Fe)", "starting_structure": "a calculated one from the Materials Project"}, "ground_state": {"method": "r²SCAN+U", "program": "dft", "energy_above_hull_meV_per_atom": 0, "magnetic_order": "ferrimagnetic"}, "notes_on_the_results": {"notes": ["By Löwdin's projections, Re's d orbitals hold 4.68 electrons, and dxy + dx²−y² − (dxz + dyz)/2 − dz² is −0.18, with z along the axis of Vzz. These counts move charge from anions to cations, so they compare only between sites with like neighbours, and to about 0.03 electron. A positive imbalance makes Vzz more positive, but uneven p orbitals, which aren't counted, often outweigh it.", "At Ba, Fe, O1 and O2, a coarser mesh of k-points may change the gradient by up to a quarter, or by 0.04 × 10²¹ V/m² where it is small.", "The remaining notes are on the crystal's structure and ground state.", "The crystal's relaxation began in space group Fm-3m with 10 atoms in the primitive cell, and didn't keep that symmetry.", "The electrons with a U may settle in several states, and this is the lowest that a search found in this cell.", "The crystal comes out as a metal with its U, which suits insulators: a U favours moments, and an order of charges or orbitals that would open a gap can be missed.", "Spin–orbit coupling takes the ground state's density of states at the Fermi level from 0.28 to 0.20 per eV per atom."]}, "run_times": {"this_property": ["r²SCAN+U single point with electric field gradients, 2 runs (10 atoms, spin-polarised, 800 eV cutoff): 44 s (11×11×11 k-mesh) and 71 s (14×14×14 k-mesh) on 16 vCPUs (AMD EPYC).", "r²SCAN+U single point (10 atoms, 720 k-points, spin-polarised): 19 s on 16 vCPUs (AMD EPYC).", "Together these used 36 vCPU-minutes."]}}